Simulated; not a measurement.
{"formula": "AgMn2Te4", "space_group": "Fd-3m", "property": "band gap", "method": {"name": "HSE06, without phonons or spin–orbit coupling", "program": "dft", "known_error": "In our tests HSE06 left no gap in two magnets that are measured to have one of about 1 eV or more."}, "notes": ["The calculation keeps the crystal's symmetry, so it could miss a gap that needs orbitals or charges to order, or atoms to pair.", "The remaining notes are on the crystal's structure and ground state.", "r²SCAN+rVV10 can give a metal moments that are too large, or that the real one lacks, and can choose the wrong order."], "structure": {"origin_choice": 2, "cell": {"a": 11.519}, "sites": [["Ag", "8a", 0.125, 0.125, 0.125], ["Mn", "16d", 0.5, 0.5, 0.5], ["Te", "32e", 0.2609, 0.2609, 0.2609]], "relaxed_in": "r²SCAN+rVV10", "starting_structure": "a calculated one, made by putting other elements into a structure from the Materials Project or the Crystallography Open Database and relaxing it with the learned potential PET-OMat"}, "values": {"band_gap_eV": 0.0}, "ground_state": {"method": "r²SCAN+rVV10", "program": "dft", "energy_above_hull_meV_per_atom": 15, "band_gap_eV": 0.0, "band_gap_with_spin_orbit_eV": 0.0, "magnetic_order": "ferromagnetic"}, "notes_on_the_results": {"notes": ["It isn't counted as a half-metal in HSE06: the minority spin has a gap of 1.11 eV, but the Fermi level lies at or beyond its lower edge."]}, "run_times": {"this_property": ["HSE06 single point with band energies, 2 runs (14 atoms, 4×4×4 k-mesh, bands at 1 k-point, spin-polarised): 50 s each on 32 vCPUs (AMD EPYC).", "PBEsol+U single point, 2 runs (14 atoms, 2×2×2 k-mesh, spin-polarised): 9 s each on 4 vCPUs (AMD EPYC).", "PBEsol+U search for the lowest filling of the orbitals (14 atoms, 2×2×2 k-mesh, spin-polarised, light settings): 9 s on 4 vCPUs (AMD EPYC).", "Together these used 55 vCPU-minutes."]}}